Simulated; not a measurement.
{"step": "MoOCl4* → MoOCl3* + Cl*", "covered_by": "CO*, 12 in the cell, or 10.7 a nm²", "face": "Mo(110)", "about": "Part of a network of reactions for the thermal atomic layer deposition of Mo on itself. The slab was cut from the crystal at rev-vdW-DF2's lattice (a = 3.149 Å), and is 6.7 Å thick, with its lowest 50% of atoms held. In rev-vdW-DF2's tests of this slab with Cl, CO and an adatom, a finer k-mesh than the energies' moved an energy of adsorption by up to 0.03 eV (1.5%), a wider cell (where the site was the same) by 0.02 eV (0.8%), and more held layers by 0.02 eV (0.9%), where the percentages are of those energies' mean size. ", "method": "Plane-wave PAW DFT in our DFT code. rev-vdW-DF2 made the structures and vibrations, from starts that learned potentials proposed, and r²SCAN+rVV10, optB88-vdW and RPBE are single points on those structures. optB88-vdW is close kin to rev-vdW-DF2, so their agreement shows little. RPBE has no dispersion, so it binds large fragments too weakly, to the slab and to each other. A star marks what is adsorbed. Energies are electronic, with no zero-point energy unless they say so. PET-MAD ran with D3 dispersion. The slab is Mo64, with its lowest 32 atoms held, in a cell of 1.12 nm² by 25 Å, with a dipole correction. Its k-mesh is 2×2 shifted for structures and 3×3 for energies, which are extrapolated from a Gaussian smearing of 0.2 eV. Each energy had a search for lower electronic states. rev-vdW-DF2's also tested for a magnet, and the other methods have spin only where it found one. In a bond or a structure the slab's atoms are marked (s) and the layer's (l), and z is from the slab's highest atom under the layer alone. Atoms count as bonded within 1.22 times the sum of their covalent radii plus 0.1 Å, and hollows of different stacking aren't told apart. Wavenumbers are with the slab held still, so by the reduced mass the stretch of a bond to one of its atoms is too low, by up to about half where that atom is much the lighter. The layer is held still too, so the stretch of a heavy atom's bond to one of its light atoms can be several times too low. The layer's copies are spectators, and whatever the equation names is added to them. Every structure has that same count, which stay whole on the slab but are arranged anew, and its energy is taken against the layer alone, as its own search arranged it, which needn't be the lowest way. What is added can squeeze the spectators into the rest of a small cell, which can cost more than on a wide face at this coverage. Only a metal atom that is added, bare or in a complex, may bond to spectators, and not if one of its ligands is their like. Any other bond to one counts as another species, and so as another step. Whether such a layer would form, or last at a process's temperature, isn't tested here. Each reactant and product is at its lowest found, in a cell of its own with the whole layer. But MoOCl4* was sought by landing the free molecule, so a lower form may lie behind a barrier. A path may pass through such a form, and the values still count from the given one.", "the_layer_alone_in_rev-vdW-DF2": {"copies_by_their_bonds": {"C to 1 Mo": 8, "C to 3 Mo": 4}}, "search": "The learned potential PET-MAD began 18 scans and 40 guesses with the bonds half made, tried tops in 96 further arrangements of the spectators, and refined the lowest. DFT tried 4 of its lowest paths, and a lower one may exist. Moves between sites, of the spectators too, are taken to be faster than the step.", "known_errors": ["Against 15 barriers of small molecules on Ru, Rh, Ir and NiAl, derived from measurements (three are those of functionals that match molecular beams, one of them RPBE), the mean absolute error was 0.41 eV (46% of the mean size) in rev-vdW-DF2, 0.50 (55%) in r²SCAN+rVV10, 0.35 (39%) in optB88-vdW and 0.16 (18%) in RPBE. On average rev-vdW-DF2 put the 7 from the gas 0.56 eV (77%) too low, the 5 splittings on the surface 0.29 eV (31%) too low and the 3 recombinations 0.28 eV (22%) too high. In rev-vdW-DF2, 29 differences between them of over 0.2 eV (0.87 on average) were 58% off, and 86% had the right sign. So rev-vdW-DF2 missed our pass mark (0.2 eV and 25%, with differences under 50% off and 85% right in sign). RPBE met it. Trends between faces are barely tested. No measured case had a halogen, a precursor or a large ligand, or was on Mo or a silicide.", "In all 26 whole reactions that were checked against tabulated enthalpies (of metal halides, carbonyls and RuO₄), all four methods put the way from the gaseous precursor to the film too far uphill, by a mean 1.6 to 1.9 eV a molecule (47% to 57% of the mean size). Their spread doesn't show this error, and how it's shared among the steps is unknown.", "That check is of clean faces. Among spectators only two values were checked, water's binding among O on Ru and CO's barrier to burning among O on Rh (with 0.44 of a layer, against the measured 0.5), and the mean absolute error was 0.18 eV (20% of the mean size) in rev-vdW-DF2, 0.33 (37%) in r²SCAN+rVV10, 0.18 (21%) in optB88-vdW and 0.27 (30%) in RPBE. These are too few for a pass.", "A lower arrangement may exist. A fragment that is no step's reactant has seldom had such a start.", "Of 161 random states and tops on covered faces, a search twice as long from another seed found one lower by over 0.1 eV for 29 (18%), by 1.12 eV at most, and only a higher one for 25. It found one for 1 of the 2 that had none.", "In 14 random cases with no spin in the narrower cells, VASP's r²SCAN+rVV10 gave the saddles' heights over their two ends within 0.008 eV of this program's on average (1.0% of their mean size), and 0.04 eV at worst."], "outcome": "The top is a saddle that was converged on DFT's forces, with a negative curvature along its mode. DFT relaxations from its two sides gave the structures before and after it. Those could stop at 0.05 eV/Å, so either may be a shelf and no true minimum. The Mo–Cl distance is already 3.10 Å in the minimum before this saddle, which is past what counts as a bond. ", "in_rev-vdW-DF2": {"apart": {"MoOCl4*": "it lies clear of the slab", "MoOCl3*": "Mo to 3 Mo; Cl to 2 Mo (×2); O to 2 Mo; Mo to a spectator's O; Mo to a spectator's C"}, "along_the_path": {"before": {"eV_against_the_top_on_the_structures_mesh": -0.28, "parting_Mo1–Cl4_Å": 3.1, "bonded": "Cl to 3 Mo; O to 1 Mo; Mo to a spectator's O"}, "top": {"eV_against_the_top_on_the_structures_mesh": 0.0, "parting_Mo1–Cl4_Å": 3.64, "bonded": "Cl to 3 Mo; O to 1 Mo; Mo to a spectator's O"}, "after": {"eV_against_the_top_on_the_structures_mesh": -0.28, "parting_Mo1–Cl4_Å": 3.88, "bonded": "Cl to 3 Mo; O to 1 Mo; Mo to a spectator's O (×2)"}}, "at_the_top": {"bonds_to_the_slab_Å": {"Cl4–Mo(s)": [2.43, 2.5, 2.55], "O6–Mo(s)": [1.97]}, "own_bonds_Å": {"Mo1–Cl2": 2.24, "Mo1–Cl3": 2.31, "Mo1–Cl5": 2.23, "Mo1–O6": 1.85}, "bader_charge_e": -0.31, "bader_charges_e": {"Mo1": 2.17, "Cl2": -0.33, "Cl3": -0.4, "Cl4": -0.5, "Cl5": -0.31, "O6": -0.94}, "work_function_eV": {"the_layer_alone": 6.63, "with_it": 6.32}, "wavenumbers_cm-1": "30i 53 77 100 121 139 154 170 194 223 226 287 307 358 406 409 418 601", "to_the_nearest_spectators_Å": ["Mo1–O(l) 1.97", "Mo1–O(l) 2.80", "Cl5–O(l) 2.88"], "structure_Å": "Mo1 0.00 0.00 3.79; Cl2 0.25 2.15 4.34; Cl3 1.56 -0.69 5.34; Cl4 2.26 2.07 1.82; Cl5 -1.70 -0.54 5.13; O6 -0.75 0.43 2.14; Mo(s) 2.07 0.42 -0.04; Mo(s) 1.06 2.97 -0.10; Mo(s) 3.87 2.88 0.02; Mo(s) -0.70 0.40 0.18; O(l) 1.27 -0.93 2.60; O(l) -1.15 -2.37 2.83; O(l) -3.64 -0.33 3.01"}}, "notes": ["MoOCl4* is bound differently on the clean face (Mo to 4 Mo; Cl to 3 Mo (×2); Cl to 2 Mo; O to 3 Mo), so the two faces' values are of unlike states.", "On the clean face, the saddle's mode hardly changes the reacting Mo–Cl distance, so it's mainly another motion, such as a turn, a slide or an approach to the slab.", "The two faces' tops are bound in unlike ways, so their difference includes a change of path.", "Where a top lies below the reactants or the products, the barrier is only the rise to the higher of those.", "In RPBE the reactant lies above the free molecule at this structure, so barriers and rates from that state mean little there."], "doubts": ["The barrier to getting through the layer from the gas has no estimate here, and may be what limits this step.", "Some of these results are doubtful; see the notes after them."], "notes_on_the_results": {"doubts": ["MoOCl4* has a pose 1.51 eV lower in rev-vdW-DF2 that counts as broken, though its Mo–Cl distance is only 3.09 Å, so its energy depends on where a bond is taken to end.", "In rev-vdW-DF2 4 of 7 starts of MoOCl4* didn't stay as they were. The lowest of those became MoOCl3* + Cl*, 1.51 eV below the given state, which may be short-lived.", "On PET-MAD 15 of 56 starts of MoOCl4* broke up, so it may split where it reaches the slab, as most of those starts put it in a ready hole in the layer. Its state is only the lowest that stayed whole.", "In rev-vdW-DF2 2 of 4 starts of MoOCl4* on the clean face didn't stay as they were. The lowest of those became MoOCl2* + 2 Cl*, 1.17 eV below the given state, which may be short-lived.", "On PET-MAD 63 of 64 starts of MoOCl4* on the clean face broke up, so it may split as it lands. Its state is only the lowest that stayed whole.", "In rev-vdW-DF2 1 of 6 starts of MoOCl3* didn't stay as they were. The lowest of those became MoOCl2* + Cl*, 0.36 eV below the given state, which may be short-lived.", "On PET-MAD 7 of 56 starts of MoOCl3* broke up, so it may split where it reaches the slab, as most of those starts put it in a ready hole in the layer. Its state is only the lowest that stayed whole.", "In rev-vdW-DF2 1 of 5 starts of MoOCl3* on the clean face didn't stay as they were. The lowest of those became MoOCl2* + Cl*, 0.23 eV below the given state, which may be short-lived.", "On PET-MAD 60 of 64 starts of MoOCl3* on the clean face broke up, so it may split as it lands. Its state is only the lowest that stayed whole."]}, "run_times": ["a search for a fragment's layers with the learned potential PET-MAD (104 atoms): 2,762 s on 16 vCPUs (AMD EPYC).", "anneals by molecular dynamics, and relaxations with a learned potential, and not DFT (88 atoms): 91 s on one shared H100.", "relaxations with a learned potential, and not DFT (88 atoms): 1 s on one shared H100.", "rev-vdW-DF2 relaxation of a slab in our DFT code, 5 runs (88 atoms): 81 to 805 s each on 16 vCPUs (AMD EPYC, Intel Xeon).", "rev-vdW-DF2 single point on a slab in our DFT code, with a search for lower electronic states, 4 runs (88 to 94 atoms): 43 to 470 s each on 16 vCPUs (AMD EPYC, Intel Xeon).", "a search for a fragment's poses with the learned potential PET-MAD (70 atoms): 375 s on 16 vCPUs (AMD EPYC).", "a search for a step's saddles with the learned potential PET-MAD, 2 runs (70 to 94 atoms): 539 to 1,522 s each on 16 vCPUs (AMD EPYC).", "a search for a fragment's poses among spectators with the learned potential PET-MAD (94 atoms): 986 s on 16 vCPUs (AMD EPYC).", "rev-vdW-DF2 search for a saddle and its ends in our DFT code, with the learned potential PET-MAD choosing the steps, 4 runs (94 atoms): 351 to 5,005 s each on 16 vCPUs (AMD EPYC, Intel Xeon).", "r²SCAN+rVV10 single point on a slab in our DFT code, with a search for lower electronic states, 2 runs (88 to 94 atoms): 214 to 375 s each on 16 vCPUs (AMD EPYC, Intel Xeon).", "optB88-vdW single point on a slab in our DFT code, with a search for lower electronic states, 2 runs (88 to 94 atoms): 65 to 156 s each on 16 vCPUs (AMD EPYC, Intel Xeon).", "RPBE single point on a slab in our DFT code, with a search for lower electronic states, 2 runs (88 to 94 atoms): 53 to 107 s each on 16 vCPUs (AMD EPYC, Intel Xeon).", "rev-vdW-DF2 force constants of an adsorbate by finite differences in our DFT code (94 atoms): 804 s on 16 vCPUs (Intel Xeon)."]}